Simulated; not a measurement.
{"formula": "Mg4Ta2O9", "space_group": "P-3c1", "property": "relaxed structure and ground state", "method": {"name": "r²SCANh", "program": "dft", "in_general": "The crystal is relaxed with density functional theory in a plane-wave PAW code, using r²SCANh, a hybrid of r²SCAN with a tenth of exact exchange, with spin. DFT starts from a learned potential's guess (PET-MAD or PET-OMat) where that lies near the starting structure, and from the starting structure too where the guess goes far. A few collinear magnetic orders are tried wherever a moment survives, and the relaxation keeps the starting symmetry unless such an order lowers it. All this is at 0 K, for perfectly ordered crystals, without zero-point energy, spin–orbit coupling, a Hubbard U or long-range dispersion forces. Here r²SCAN relaxes each crystal first and searches its magnetic orders. r²SCANh then relaxes it again on a coarser k-mesh, and its energy is corrected to the usual mesh by the change that r²SCAN shows between the two. That leaves an error of about 2 meV per atom in an insulator, and up to 20 in a metal. Where both functionals give a crystal no moments and a gap of over 0.15 eV, and r²SCAN shows that the coarser mesh displaces its structure, that is corrected in the same way."}, "structure": {"cell": {"a": 5.145, "c": 13.995}, "sites": [["Mg", "4d", "1/3", "2/3", 0.0162], ["Mg", "4d", "1/3", "2/3", 0.3094], ["Ta", "4c", 0, 0, 0.1426], ["O", "6f", 0.2882, 0, 0.25], ["O", "12g", 0.0287, 0.3465, 0.9153]], "relaxed_in": "r²SCANh", "starting_structure": "a measured one from the Crystallography Open Database", "before_relaxation": {"space_group": "P-3c1", "cell": {"a": 5.165, "c": 14.046}, "sites": [["Mg", "4d", "1/3", "2/3", 0.0164], ["Mg", "4d", "1/3", "2/3", 0.3085], ["Ta", "4c", 0, 0, 0.1426], ["O", "6f", 0.29, 0, 0.25], ["O", "12g", 0.033, 0.351, 0.914]]}}, "values": {"volume_Å3_per_atom": 10.69, "density_g_per_cm3": 6.24, "formation_energy_eV_per_atom": -3.114, "band_gap_eV": 5.77, "least_direct_gap_eV": 5.77, "magnetic_order": "none"}, "measured": ["Measured at an unlisted temperature: a = 5.165 Å and c = 14.046 Å (Halle and Müller-Buschbaum, Zeitschrift für anorganische und allgemeine Chemie, 1988; COD 2002422). The relaxed volume is 1.1% smaller. In the measured cell, the relaxed fractional coordinates put every atom within 0.03 Å of its measured place."], "notes_on_the_results": {"notes": ["Relaxed Mg₄Ta₂O₉: space group P-3c1, 30 atoms in the primitive cell, 10.69 Å³ per atom, 6.24 g/cm³", "Neighbours: Mg1 has 6 O (3 at 2.07 and 3 at 2.14 Å) [MgO₆ octahedron, angles 81 to 100°]. Mg2 has 6 O (3 at 2.02 and 3 at 2.19 Å) [MgO₆ octahedron, angles 79 to 104°]. Ta has 6 O (3 at 1.90 and 3 at 2.11 Å) [TaO₆ octahedron, uneven bonds, angles 75 to 103°]. O1 has 2 Mg at 2.02 Å and 2 Ta at 2.11 Å. O2 has 1 Ta at 1.90 Å and 3 Mg (1 at 2.07, 1 at 2.14 and 1 at 2.19 Å). The shortest Mg–Mg distance is 2.89 Å, Ta–Ta 3.01 Å and Mg–Ta 3.05 Å.", "Formation energy: −3.114 eV per atom, from hcp Mg (space group P6_3/mmc), bcc Ta (space group Im-3m) and O₂ molecules.", "Magnetism: no moments.", "r²SCAN had relaxed the crystal to 10.76 Å³ per atom.", "Band gap (r²SCANh): 5.77 eV, direct, at Γ. On this structure r²SCAN's gap is 4.89 eV, and direct."]}, "run_times": {"this_calculation": ["r²SCAN single point, 2 runs (30 atoms): 3 s (9 k-points) and 45 s (36 k-points, spin-polarised) on 4 vCPUs.", "r²SCAN single point, 2 runs (30 atoms, 144 k-points): 8 to 10 s each on 16 vCPUs (AMD EPYC).", "r²SCAN relaxation (30 atoms, 36 k-points, 5 steps): 24 s on 16 vCPUs (AMD EPYC).", "r²SCANh relaxation (30 atoms, 9 k-points, 4 steps): 51 s on 16 vCPUs (AMD EPYC).", "r²SCAN single point with band energies (30 atoms, 36 k-points, bands at 48 k-points): 9 s on 16 vCPUs (AMD EPYC).", "r²SCAN single point with band energies (30 atoms, 36 k-points, bands at 16 k-points): 11 s on 4 vCPUs (AMD EPYC).", "r²SCANh single point with band energies (30 atoms, 36 k-points, bands at 1 k-point): 73 s on 16 vCPUs (AMD EPYC).", "Together these used 51 vCPU-minutes."]}}